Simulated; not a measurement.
{"reaction": "Pt(CO)3(PF3) → Pt(CO)3 + PF3", "what": "Loss of PF3 from tricarbonyl(trifluorophosphine)platinum as a neutral molecule, in the gas", "ligands": {"CO": "carbonyl", "PF3": "trifluorophosphine"}, "about": "Each species is calculated as one uncharged molecule in vacuum, in its lowest form found, whatever its form in a real solid, liquid or vapour. Molecules are chosen to fill series, and some have never been made.", "series": ["Loss of L from Pt(CO)3L as a neutral molecule, in the gas"], "method": {"program": "The DFT code, in Gaussian basis sets, with all electrons and scalar relativity (X2C).", "structures": "Shapes, conformers and spins were searched with the learned potential OrbMol-v2. The lowest few of each spin were then relaxed in PBE0-D3(BJ), which also gave the harmonic vibrations. That used x2c-TZVPPall on C and H, and the energies' basis on other atoms.", "energies": "Single points on those structures, each with a search for lower electronic states, in x2c-TZVPPall (quadruple zeta from K on) with added diffuse functions, and with no counterpoise correction. Open shells are unrestricted, and so is a singlet where that lowers it. Each species has the spin that is lowest in ωB97M-V, which is the main method. ωB97M(2) is a double hybrid.", "CCSD(T)": "On restricted Hartree–Fock orbitals, in x2c-TZVPPall, plus MP2's change on going to x2c-QZVPPall with added diffuse functions. Hf to Hg instead have cc-pwCVTZ-PP and cc-pwCVQZ-PP, with core potentials. The valence is correlated, with any shells just under it, and the rest is frozen. It isn't extrapolated to a complete basis.", "thermal_terms": "An ideal gas at 1 bar, of rigid rotors with PBE0-D3(BJ)'s unscaled harmonic vibrations. The entropy of modes under about 100 cm⁻¹ is damped by Grimme's formula. Only one conformer counts, so entropies and free energies of floppy molecules are rough. All the methods share these terms, and the spin–orbit shift.", "charges_and_bond_orders": "Intrinsic charges and spin populations come from the DFT code's own form of intrinsic atomic orbitals, and bond orders are Wiberg–Mayer indices in similar orbitals.", "spin_orbit_coupling": "Its shift is that of self-consistent two-component PBE0, in a triple-zeta basis with spin–orbit core potentials on heavy atoms. A light degenerate radical has its first-order lowering instead, and a free F, Cl or Br atom has its hydride's shift plus that lowering (an atom's from the DFT code's built-in PBE atom)."}, "check_against_measurements": "This reaction counts as unchecked, as the check had too few cases like it. On 25 measured binding enthalpies of neutral ligands (mostly CO on transition metals, and amines and ethers on group 13), ωB97M-V is off by a mean of 13 kJ/mol (12%), and misses the marks that were set beforehand.", "check_of_the_search": "Of 139 random reactions that were searched again, with 2.5 times the effort and other random starts, 0 of 263 species and 2 of 32 saddles came out over 4 kJ/mol lower. The largest fall in a barrier was 41 kJ/mol (13%). The reaction enthalpies moved by a mean of 0.1 kJ/mol (0.04%). That leaves out 1 whose repeat hadn't ended.", "products_less_reactants": {"enthalpy_at_298_K_kJ_per_mol": {"ωB97M-V": 75.1, "PBE0-D3(BJ)": 80.8, "r²SCAN-D4": 84.5, "ωB97M(2)": 85.4, "CCSD(T)": 74.7}, "agreement": "The 5 values agree on its sign. They span 11 kJ/mol, or 14% of ωB97M-V's.", "its_parts_kJ_per_mol": {"ωB97M-V electronic energy": 80.8, "spin–orbit shift": 0.6, "PBE0-D3(BJ) zero-point energy": -5.6, "heating to 298 K": -0.7}, "PBE0-D3(BJ)_entropy_at_298_K_J_per_mol_K": 167, "ωB97M-V_Gibbs_energy_at_1_bar_kJ_per_mol": {"298 K": 25, "500 K": -11, "700 K": -46}, "D3(BJ)_dispersion's_part_of_PBE0's_value_kJ_per_mol": 14.1}, "the_broken_bond_in_PBE0-D3(BJ)": {"ligand": "PF3", "distances_Å": {"Pt–P": 2.232}, "bond_order": 0.57, "relaxed_force_constant_N_per_m": 180, "ligand's_intrinsic_charge_e": -0.04, "ligand's_Bader_charge_e": 0.11, "electronic_energy_to_part_the_unrelaxed_fragments_kJ_per_mol": 166, "their_relaxation_afterwards_kJ_per_mol": {"the rest": -80, "the ligand": -1}}, "ceilings_on_the_rate": {"method": "A rough ceiling, as no path was searched: the equilibrium constant, times the rate at which the two products would rejoin if every collision of hard spheres 5 Å across did so, and at most kT/h. A barrier to rejoining, a change of spin or the need to line up makes the real rate lower, perhaps by powers of ten. It's the forward rate alone, in the high-pressure limit, so a small molecule at a reactor's pressure can be far slower, and a surface far faster. The rates aren't checked against measurements, and an error of 10 kJ/mol changes one 8-fold at 300 °C. The methods share their entropies, whose error can be tenfold too, and isn't in the spread.", "200 °C": {"log10_of_the_rate_per_s": {"ωB97M-V": 10.3, "PBE0-D3(BJ)": 9.7, "r²SCAN-D4": 9.3, "ωB97M(2)": 9.2, "CCSD(T)": 10.3}, "spread_across_methods_in_powers_of_ten": 1.2, "in_ωB97M-V": {"set_by": "the products' parting", "ΔH_kJ_per_mol": 73, "log10_of_the_prefactor_of_exp(−ΔH/RT)_per_s": 18.3}}, "300 °C": {"log10_of_the_rate_per_s": {"ωB97M-V": 11.8, "PBE0-D3(BJ)": 11.3, "r²SCAN-D4": 10.9, "ωB97M(2)": 10.8, "CCSD(T)": 11.8}, "spread_across_methods_in_powers_of_ten": 1.0, "in_ωB97M-V": {"set_by": "the products' parting", "ΔH_kJ_per_mol": 71, "log10_of_the_prefactor_of_exp(−ΔH/RT)_per_s": 18.2}}, "400 °C": {"log10_of_the_rate_per_s": {"ωB97M-V": 12.8, "PBE0-D3(BJ)": 12.3, "r²SCAN-D4": 12.1, "ωB97M(2)": 12.0, "CCSD(T)": 12.8}, "spread_across_methods_in_powers_of_ten": 0.8, "in_ωB97M-V": {"set_by": "the products' parting", "ΔH_kJ_per_mol": 70, "log10_of_the_prefactor_of_exp(−ΔH/RT)_per_s": 18.2}}}, "species": [{"species": "Pt(CO)3(PF3)", "name": "tricarbonyl(trifluorophosphine)platinum", "formula": "C3F3O3PPt", "spin": "singlet", "starts_relaxed": {"by the learned potential": 16, "by DFT, until clearly higher": 2}, "in_PBE0-D3(BJ)": {"bonds_to_the_centre": [{"ligand": "CO", "count": 3, "distances_Å": {"Pt–C": 1.949}, "bond_order": 0.67, "relaxed_force_constant_N_per_m": 224, "ligand's_intrinsic_charge_e": -0.22}, {"ligand": "PF3", "count": 1, "distances_Å": {"Pt–P": 2.232}, "bond_order": 0.57, "relaxed_force_constant_N_per_m": 180, "ligand's_intrinsic_charge_e": -0.04}], "angles_degrees": {"C–Pt–C": [111], "C–Pt–P": [108]}, "centre's_charge_e": {"intrinsic": 0.69, "Bader": 0.13}, "dipole_moment_D": 0.34, "highest_filled_level_eV": -7.65, "orbital_gap_eV": 6.59, "zero_point_energy_kJ_per_mol": 89.4, "entropy_at_298_K_J_per_mol_K": 476, "strongest_harmonic_infrared_bands_[cm⁻¹,km/mol]": [[359, 79], [400, 75], [889, 832], [2144, 2016], [2190, 242]], "atoms_Å": "Pt 0.000 0.000 0.000; C 0.910 0.331 1.692; O 1.458 0.513 2.667; C -1.524 -1.190 0.246; O -2.401 -1.897 0.375; C -0.547 1.673 -0.837; O -0.851 2.641 -1.342; F 2.891 -1.311 -0.866; P 1.446 -1.011 -1.367; F 1.111 -2.429 -1.922; F 1.823 -0.333 -2.720"}}, {"species": "Pt(CO)3", "name": "tricarbonylplatinum", "formula": "C3O3Pt", "spin": "singlet", "starts_relaxed": {"by the learned potential": 16, "by DFT, until clearly higher": 4}, "in_PBE0-D3(BJ)": {"bonds_to_the_centre": [{"ligand": "CO", "count": 3, "distances_Å": {"Pt–C": 1.922}, "bond_order": 0.76, "relaxed_force_constant_N_per_m": 251, "ligand's_intrinsic_charge_e": -0.17}], "angles_degrees": {"C–Pt–C": [120]}, "centre's_charge_e": {"intrinsic": 0.5, "Bader": 0.29}, "dipole_moment_D": 0.0, "highest_filled_level_eV": -7.8, "orbital_gap_eV": 4.86, "zero_point_energy_kJ_per_mol": 61.3, "entropy_at_298_K_J_per_mol_K": 369, "strongest_harmonic_infrared_bands_[cm⁻¹,km/mol]": [[377, 198], [469, 6], [523, 27], [2130, 2615]], "atoms_Å": "Pt 0.000 0.000 0.000; C 0.882 -1.120 -1.288; O 1.405 -1.782 -2.048; C 0.048 1.911 -0.196; O 0.077 3.040 -0.310; C -0.927 -0.791 1.485; O -1.476 -1.261 2.361"}}, {"species": "PF3", "name": "phosphorus trifluoride", "formula": "F3P", "smiles": "FP(F)F", "spin": "singlet"}], "run_times": ["search over shapes, conformers and spins, with the learned potential OrbMol-v2, 3 runs (4 to 11 atoms): 13 to 32 s each on 4 vCPUs (AMD EPYC, Intel Xeon).", "PBE0-D3(BJ) relaxations and vibrations, in the DFT code (11 atoms): 722 s on 8 vCPUs (AMD EPYC).", "single points in four functionals, with PBE0's charges and bond orders, in the DFT code (11 atoms): 157 s on 8 vCPUs (AMD EPYC).", "PBE0-D3(BJ) relaxations and vibrations, in the DFT code, 2 runs (4 to 7 atoms): 23 to 726 s each on 4 vCPUs (AMD EPYC).", "single points in four functionals, with PBE0's charges and bond orders, in the DFT code, 2 runs (4 to 7 atoms): 13 to 111 s each on 4 vCPUs (AMD EPYC).", "PBE0 single points without and with spin–orbit coupling, in the DFT code (11 atoms): 18 s on 8 vCPUs (AMD EPYC).", "CCSD(T) in a triple-zeta basis, and MP2 in a quadruple-zeta one, in the DFT code, 2 runs (7 to 11 atoms): 72 to 696 s each on 16 vCPUs (AMD EPYC).", "PBE0 single points without and with spin–orbit coupling, in the DFT code, 2 runs (4 to 7 atoms): 4 to 13 s each on 4 vCPUs (AMD EPYC).", "CCSD(T) in a triple-zeta basis, and MP2 in a quadruple-zeta one, in the DFT code (4 atoms): 8 s on 4 vCPUs (AMD EPYC).", "PBE0-D3(BJ) single points of the two unrelaxed fragments, in the DFT code (7 atoms): 17 s on 4 vCPUs (AMD EPYC)."]}